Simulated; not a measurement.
{"formula": "Bi4TeS5", "space_group": "C2/m", "property": "refractive index and optical absorption", "method": {"name": "r²SCAN with spin–orbit coupling, by independent particles, with the shift that would give HSE06's gap without the coupling, and without excitons, local fields or phonons", "program": "dft", "known_error": "In our tests it missed 15 measured gaps of compounds of Tl, Pb or Bi by 0.4 eV on average, mostly too low, and eight refractive indices were 4% too high."}, "notes": ["Each transition is smeared by 0.1 eV, which limits how well an onset is placed.", "The remaining notes are on the crystal's structure and ground state.", "The ground state's two gaps alone don't show whether spin–orbit coupling has inverted the bands.", "Without spin–orbit coupling, the gap in r²SCAN+rVV10 of a compound of Pb, Bi or Po can be far wider than the real one, as it is in PbTe and Bi₂Te₃.", "With spin–orbit coupling a gap in r²SCAN+rVV10 is usually too narrow, unless the bands are inverted, so it needn't be nearer the real one than the gap without."], "values": {"refractive_index_at_long_wavelengths": 5.31, "electronic_permittivity": 28.2, "refractive_index_at_589_nm": 3.39, "refractive_index_at_589_nm_by_polarisation": {"along c": 3.09, "along b": 3.34, "perpendicular to the bc plane": 3.95}, "birefringence_at_long_wavelengths": 1.915, "birefringence_at_589_nm": 0.854, "abbe_number": null, "onset_of_direct_absorption_at_1_per_μm_eV": 0.37, "onset_above_band_gap_eV": 0.0, "onset_of_direct_absorption_at_10_per_μm_eV": 0.98, "direct_absorption_at_589_nm_per_μm": 57, "efficiency_of_an_ideal_solar_cell_0.5_μm_thick_by_direct_absorption_percent": 8.0}, "structure": {"cell": {"a": 17.809, "b": 4.118, "c": 8.388, "beta": 105.87}, "sites": [["Bi", "4i", 0.186, 0, 0.1182], ["Bi", "4i", 0.4797, 0, 0.7108], ["Te", "2a", 0, 0, 0], ["S", "2c", 0, 0, 0.5], ["S", "4i", 0.338, 0, 0.1209], ["S", "4i", 0.3309, 0, 0.6523]], "relaxed_in": "r²SCAN+rVV10", "starting_structure": "a calculated one from the Alexandria database"}, "ground_state": {"method": "r²SCAN+rVV10", "program": "dft", "energy_above_hull_meV_per_atom": 134, "magnetic_order": "none"}, "notes_on_the_results": {"notes": ["Every transition is moved up by 0.16 eV, which without the coupling would make the least direct gap 1.03 eV, as in HSE06. The coupling narrows r²SCAN's least direct gap by 0.66 eV, to 0.21 eV, which the shift makes 0.37 eV. The band gap is taken as 0.37 eV too, since the change in r²SCAN's would leave the one in HSE06 at 0.37 eV, above that direct gap.", "Some polarisation reaches 1 per μm at 0.37 eV, and at 0.63 eV all of them do, a spread of 0.26 eV. The first polarisation lies along b and the last nearly perpendicular to the bc plane, 90° apart.", "Up to 7 eV, the mean ε₂, smoothed, has a peak of 26 at 1.5 eV.", "Light of 589 nm lies above the direct gap, so the index there is the real part of a complex one, which we haven't tested and which can change fast with the wavelength. The mean index doesn't rise from 656 nm to 486, where it is 3.84 and 3.12, so it has no Abbe number.", "Sunlight (AM1.5G) offers 67.4 mA/cm² above the band gap of 0.37 eV, of which a film 500 nm thick on a mirror, with no reflection at its front, absorbs 67.3. With only the radiative loss of a perfect absorber with that gap, a film's efficiency would be 8.0%.", "Without the coupling, by the same functional and shift, absorption would reach 1 per μm at 1.09 eV, which is 0.06 eV above its band gap of 1.03 eV; the spread between polarisations would be 0.24 eV; at 589 nm the absorption would be 59 per μm and the index 3.95; a film's efficiency would be 30.3%."]}, "run_times": {"this_property": ["r²SCAN single point, 2 runs (10 atoms): 9 s (36 k-points) and 11 s (135 k-points) on 4 vCPUs (Intel Xeon).", "r²SCAN single point with band energies, 2 runs (10 atoms, 96 k-points): 11 s (bands at 66 k-points) and 29 s (bands at 157 k-points) on 4 vCPUs (AMD EPYC 9R45).", "HSE06 single point with band energies (10 atoms, 80 k-points, bands at 6 k-points): 30 s on 16 vCPUs (AMD EPYC).", "r²SCAN+SOC single point with band energies (10 atoms, 60 k-points, with a search for the band edges over many further k-points): 15 s on 16 vCPUs (AMD EPYC).", "r²SCAN+SOC ground state and band symmetries (10 atoms, 144 k-points): 56 s on 16 vCPUs (AMD EPYC).", "r²SCAN+SOC single point with independent-particle optics (10 atoms, 135 k-points, 1,080-point k-mesh for the optics, 106 empty bands): 21 min on 16 vCPUs (AMD EPYC).", "r²SCAN single point with independent-particle optics (10 atoms, 135 k-points, 1,080-point k-mesh for the optics, 53 empty bands): 91 s on 16 vCPUs (AMD EPYC).", "r²SCAN single point with independent-particle optics (10 atoms, 135 k-points, 53 empty bands): 11 min on 4 vCPUs (AMD EPYC).", "Together these used 7.3 vCPU-hours."]}}